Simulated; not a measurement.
{"formula": "ErSi2", "space_group": "Cmcm", "property": "orbital make-up of the electronic states", "method": {"name": "r²SCAN, with Löwdin's projections of the states", "program": "our DFT code", "known_error": "In our tests on 61 crystals, our DFT code and VASP agreed within 0.05 eV on a centre and 1 point on a share nine times in ten, but another choice of orbitals often changes a share by 10 to 60% of itself, and typically moves a centre by 0.1 eV, or by 0.3 for an early metal's d and 0.7 for a metal's p."}, "notes": ["Our DFT code projects the states on free atoms' orbitals, made orthogonal by Löwdin's method, and our own script averages over energy, so counts and shares are approximate.", "A shell's centre is the mean energy of the middle 80% of its filled states, over all its element's atoms, and its marks are the means around their 10% and 90% points. Its count includes its share of the bonds, so a formally empty shell has one too.", "Energies are from the Fermi level, and states are counted down to −17 eV. A shell may have gaps between its marks, so its centre is a mean and needn't be a level. Weight in a distant band can pull a mark far out, and the centre too.", "Densities of states are of both spins, and are converged to about 5%, except beside narrow peaks and in dips. Those at the Fermi level are averaged over about 0.1 eV, so beside a steep edge they take in its tail.", "The rest of the states lies in shells that aren't named, such as most elements' outer s, or in no orbital, as between the atoms. Most metals' empty p shells aren't projected on, so their neighbours' counts and shares take in part of that weight.", "The d shell of Er is wide enough to take in part of the neighbours' states, so its weight in the filled states and at the Fermi level can be too high.", "The remaining notes are on the crystal's structure and ground state.", "Er is calculated as trivalent, with its 4f electrons held in the core, so their moment and levels are left out. Its PAW file is pslibrary's, regenerated with an added f projector that was set by agreement with VASP."], "values": {"filled_shells": {"Er 5d": {"electrons_per_atom": 2.3, "centre_eV": -2.42, "lower_mark_eV": -7.6, "upper_mark_eV": -0.3}, "Si 3p": {"electrons_per_atom": 2.8, "centre_eV": -2.8, "lower_mark_eV": -7.3, "upper_mark_eV": -0.6}}, "states_at_the_fermi_level_per_eV_per_atom": 0.41, "mean_states_per_eV_per_atom_in_ranges_from_the_fermi_level": {"−1.5 to 0 eV": 0.62, "−0.3 to 0 eV": 0.51, "0 to 0.3 eV": 0.35, "0 to 1.5 eV": 0.25}, "shares_at_the_fermi_level_percent": {"Si 3p": 49, "Er 5d": 44, "the rest": 6}, "states_at_the_fermi_level_per_eV_per_atom_of_its_element": {"Er 5d": 0.54, "Si 3p": 0.3}}, "structure": {"cell": {"a": 3.801, "b": 16.432, "c": 3.744}, "sites": [["Er", "4c", 0, 0.1076, 0.25], ["Si", "4c", 0, 0.4577, 0.25], ["Si", "4c", 0, 0.7475, 0.25]], "relaxed_in": "r²SCAN", "starting_structure": "a calculated one from the Open Quantum Materials Database"}, "ground_state": {"method": "r²SCAN", "program": "our DFT code", "energy_above_hull_meV_per_atom": 111, "magnetic_order_without_4f_moments": "none"}, "notes_on_the_results": {"notes": ["Within 1.5 eV of the Fermi level the density of states, per eV and atom and averaged over about 0.1 eV, is highest (0.77) at −0.75 eV. Within 1.5 eV of the Fermi level it is lowest (0.12) at +0.95 eV.", "The remaining notes are on the crystal's structure and ground state.", "Another structure of this formula, one from the Materials Project in space group I4_1/amd, lies 15 meV per atom below the crystal."]}, "run_times": {"this_property": ["Our DFT code, r²SCAN single point with density of states (6 atoms, 10×10×10 k-mesh, 18×18×18 k-mesh for the density of states): 27 s on 16 vCPUs (AMD EPYC)."]}}